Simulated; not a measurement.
{"formula": "CaMg2AgAu4", "space_group": "R-3m", "property": "orbital make-up of the electronic states", "method": {"name": "r²SCAN, with Löwdin's projections of the states", "program": "our DFT code", "known_error": "In our tests on 61 crystals, our DFT code and VASP agreed within 0.05 eV on a centre and 1 point on a share nine times in ten, but another choice of orbitals often changes a share by 10 to 60% of itself, and typically moves a centre by 0.1 eV, or by 0.3 for an early metal's d and 0.7 for a metal's p."}, "notes": ["Our DFT code projects the states on free atoms' orbitals, made orthogonal by Löwdin's method, and our own script averages over energy, so counts and shares are approximate.", "A shell's centre is the mean energy of the middle 80% of its filled states, over all its element's atoms, and its marks are the means around their 10% and 90% points. Its count includes its share of the bonds, so a formally empty shell has one too.", "Energies are from the Fermi level, and states are counted down to −12 eV. A shell may have gaps between its marks, so its centre is a mean and needn't be a level. Weight in a distant band can pull a mark far out, and the centre too.", "Densities of states are of both spins, and are converged to about 5%, except beside narrow peaks and in dips. Those at the Fermi level are averaged over about 0.1 eV, so beside a steep edge they take in its tail.", "The empty d shell of Ca is projected on for the shares, and not for the counts.", "The d shell of Ca is wide enough to take in part of the neighbours' states, so its weight at the Fermi level can be too high.", "These states are calculated without spin–orbit coupling, which would split Au 5d."], "caution": "Some of these results are doubtful; see the notes after them.", "values": {"filled_shells": {"Ag 4d": {"electrons_per_atom": 9.9, "centre_eV": -4.79, "lower_mark_eV": -6.3, "upper_mark_eV": -3.3}, "Au 5d": {"electrons_per_atom": 9.8, "centre_eV": -4.67, "lower_mark_eV": -5.9, "upper_mark_eV": -3.5}}, "states_at_the_fermi_level_per_eV_per_atom": 0.31, "mean_states_per_eV_per_atom_in_ranges_from_the_fermi_level": {"−1.5 to 0 eV": 0.29, "−0.3 to 0 eV": 0.34, "0 to 0.3 eV": 0.33, "0 to 1.5 eV": 0.33}, "shares_at_the_fermi_level_percent": {"Ca 3d": 15, "Au 5d": 7, "Ag 4d": 2, "the rest": 77}, "states_at_the_fermi_level_per_eV_per_atom_of_its_element": {"Ca 3d": 0.37, "Ag 4d": 0.039, "Au 5d": 0.045}}, "structure": {"cell": {"a": 4.626, "c": 25.558}, "sites": [["Ca", "3a", 0, 0, 0], ["Mg", "6c", 0, 0, 0.2384], ["Ag", "3b", 0, 0, 0.5], ["Au", "6c", 0, 0, 0.1226], ["Au", "6c", 0, 0, 0.3921]], "relaxed_in": "r²SCAN", "starting_structure": "a calculated one from the Alexandria database"}, "ground_state": {"method": "r²SCAN", "program": "our DFT code", "energy_above_hull_meV_per_atom": 91, "magnetic_order": "none"}, "notes_on_the_results": {"notes": ["Within 1.5 eV of the Fermi level the density of states, per eV and atom and averaged over about 0.1 eV, is highest (0.36) at +0.65 eV. Within 1.5 eV of the Fermi level it is lowest (0.26) at −1.25 eV.", "The rest of the states lies in shells that aren't named, such as most elements' outer s, or in no orbital, as between the atoms. At the Fermi level it is so large that the named shells are a poor description. Most metals' empty p shells aren't projected on, so their neighbours' counts and shares take in part of that weight."]}, "run_times": {"this_property": ["Our DFT code, r²SCAN single point with density of states, 2 runs (8 atoms, 9×9×9 k-mesh, 17×17×17 k-mesh for the density of states): 18 to 28 s each on 16 vCPUs (AMD EPYC).", "Of these, the runs added for the analysis of the shells (methods run: r²SCAN) used 7.5 vCPU-minutes.", "Of these, the runs added for the analysis of the Fermi level (methods run: r²SCAN) used 4.8 vCPU-minutes.", "A calculation may also rest on runs that weren't added for it."]}}